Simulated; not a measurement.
{"formula": "Bi2Ge2Se5", "space_group": "P-3m1", "property": "lattice thermal conductivity", "of": {"temperature_K": 300}, "method": {"name": "harmonic phonons by finite displacements in r²SCAN+rVV10", "program": "Our DFT code for the forces and phonopy 4.13 for the interpolation, with our own scripts for the force constants and sums", "known_error": "In our tests of r²SCAN, 11 of 136 crystals with a measured structure had an imaginary mode, and in 7 crystals whose lowest mode was at 20i to 73i cm⁻¹, VASP's lay within 9 cm⁻¹ of it."}, "notes": ["The vibrations are calculated without spin–orbit coupling, which can shift them with such heavy atoms.", "The remaining notes are on the crystal's structure and ground state.", "The ground state's two gaps alone don't show whether spin–orbit coupling has inverted the bands.", "Without spin–orbit coupling, the gap in r²SCAN+rVV10 of a compound of Pb, Bi or Po can be far wider than the real one, as it is in PbTe and Bi₂Te₃.", "With spin–orbit coupling a gap in r²SCAN+rVV10 is usually too narrow, unless the bands are inverted, so it needn't be nearer the real one than the gap without."], "caution": "Some of these results are doubtful; see the notes after them.", "values": {"conductivity_W_per_m_K": null}, "structure": {"cell": {"a": 4.061, "c": 16.313}, "sites": [["Bi", "2c", 0, 0, 0.3151], ["Ge", "2d", "1/3", "2/3", 0.0974], ["Se", "1a", 0, 0, 0], ["Se", "2d", "1/3", "2/3", 0.4128], ["Se", "2d", "1/3", "2/3", 0.8072]], "relaxed_in": "r²SCAN+rVV10", "starting_structure": "a calculated one, made by putting other elements into a structure from the Materials Project or the Crystallography Open Database and relaxing it with the learned potential PET-OMat"}, "ground_state": {"method": "r²SCAN+rVV10", "program": "our DFT code", "energy_above_hull_meV_per_atom": 41, "magnetic_order": "none"}, "notes_on_the_results": {"notes": ["No conductivity was calculated, since the Boltzmann equation needs every phonon to be real.", "There are imaginary modes at 4 of the 4 wavevectors that were calculated. The lowest calculated mode is 67i cm⁻¹ at Γ. It has 59% of its kinetic energy on Ge and 39% on Se, and moves the atoms mostly perpendicular to c. Ge moves furthest. So the crystal would distort at 0 K, unless zero-point motion prevents it. Heat can make such a structure stable, which harmonic phonons can't show."]}, "run_times": {"this_property": ["Our DFT code, r²SCAN+rVV10 single point (9 atoms, 288 k-points): 21 s on 4 vCPUs (AMD EPYC).", "Our DFT code, r²SCAN+rVV10 single point, 36 runs: from 25 s (9 atoms, 288 k-points) to 86 s (18 atoms, 144 k-points) on 16 vCPUs (AMD EPYC), summing to 31 min.", "Our DFT code, r²SCAN DFPT permittivity and Born charges with their ground state (9 atoms, 225 k-points, 1,152-point k-mesh for the density and further k-points of its own for the field's response): 77 s on 16 vCPUs (AMD EPYC).", "phonopy, phonon spectrum and thermal properties from given force constants (9 atoms): 3 s on 4 vCPUs (AMD EPYC).", "phonopy, phonon density of states from given force constants (9 atoms): 2 s on 4 vCPUs (AMD EPYC).", "Together these used 8.5 vCPU-hours."]}}